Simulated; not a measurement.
{"series": "adsorption of a growth species, as the crystal changes (reaction: As₂(g) → As₂*; face: (110); cover: none)", "what_changes": "the crystal", "about": "These values are gathered from the members' own records, and the series may have further members that aren't given here. A pair of members is compared in the methods that have both. The methods disagree on it if two put it in opposite orders, each by more than any stated margin, and it's otherwise too close to tell if one is within that margin. Signs are counted likewise. A percentage is null where the mean size is within the margin. Agreement between methods doesn't show that they're right.", "quantities": [{"quantity": "the adsorption energy, in eV", "methods_and_checks": ["Plane-wave PAW DFT on slabs in the DFT code, with no zero-point terms. A learned potential proposed the structures, r²SCAN+rVV10 converged them, and any other method is a single point on those. This sort of step hasn't been checked against measurements. Where 17 of our saddles' energies from the gas were set against experiments, mostly for small molecules on silicon and metals, r²SCAN+rVV10 was off by 0.38 eV on average (70% of their mean size), and too low in 16. On the same structures the error was 0.30 eV (55%) in rev-vdW-DF2, 0.28 eV (51%) in RPBE. RPBE has no dispersion term, so can put a state that dispersion binds, as it does a large adsorbed molecule, far too high. The methods' agreement is therefore also counted without it."], "members": [{"member": "AlAs", "r²SCAN+rVV10": -1.49, "HSE06-D3(BJ)": -1.83, "rev-vdW-DF2": -1.37, "RPBE": -0.74, "ωB97M-V": -1.11}, {"member": "AlSb", "r²SCAN+rVV10": -1.62, "HSE06-D3(BJ)": -2.06, "rev-vdW-DF2": -1.45, "RPBE": -0.7, "ωB97M-V": -1.33}, {"member": "GaAs", "note": "Its own record lists a doubt. It opens a bond of the surface's as it binds.", "r²SCAN+rVV10": -1.37, "HSE06-D3(BJ)": -1.74, "rev-vdW-DF2": -1.31, "RPBE": -0.63, "ωB97M-V": -1.01}, {"member": "GaSb", "note": "Its own record lists a doubt.", "r²SCAN+rVV10": -1.57, "HSE06-D3(BJ)": -1.97, "rev-vdW-DF2": -1.41, "RPBE": -0.62}, {"member": "InAs", "note": "Its own record lists a doubt.", "r²SCAN+rVV10": -1.26, "HSE06-D3(BJ)": -1.64, "rev-vdW-DF2": -1.13, "RPBE": -0.32, "ωB97M-V": -0.92}, {"member": "InP", "note": "Its own record lists a doubt. It opens a bond of the surface's as it binds.", "r²SCAN+rVV10": -1.47, "HSE06-D3(BJ)": -1.76, "rev-vdW-DF2": -1.38, "RPBE": -0.73, "ωB97M-V": -1.08}, {"member": "InSb", "note": "Its own record lists a doubt.", "r²SCAN+rVV10": -1.39, "HSE06-D3(BJ)": -1.75, "rev-vdW-DF2": -1.26, "RPBE": -0.49}], "agreement": {"margin": 0.03, "all methods but RPBE": {"on_each_member's_sign": {"agree": 7, "disagree": 0}, "on_each_pair's_order": {"agree": 16, "disagree": 0, "too_close_to_tell": 5}}, "all methods": {"on_each_member's_sign": {"agree": 7, "disagree": 0}, "on_each_pair's_order": {"agree": 12, "disagree": 3, "too_close_to_tell": 6}}, "HSE06-D3(BJ) against r²SCAN+rVV10": {"on_each_member's_sign": {"agree": 7, "disagree": 0}, "on_each_pair's_order": {"agree": 17, "disagree": 0, "too_close_to_tell": 4}, "mean_difference": -0.369, "mean_absolute_difference_as_percent_of_the_mean_size": 25.4, "mean_absolute_difference_in_changes_between_members_as_percent_of_their_mean_size": 37.3}, "rev-vdW-DF2 against r²SCAN+rVV10": {"on_each_member's_sign": {"agree": 7, "disagree": 0}, "on_each_pair's_order": {"agree": 18, "disagree": 0, "too_close_to_tell": 3}, "mean_difference": 0.123, "mean_absolute_difference_as_percent_of_the_mean_size": 8.5, "mean_absolute_difference_in_changes_between_members_as_percent_of_their_mean_size": 30.4}, "ωB97M-V against r²SCAN+rVV10": {"on_each_member's_sign": {"agree": 5, "disagree": 0}, "on_each_pair's_order": {"agree": 9, "disagree": 0, "too_close_to_tell": 1}, "mean_difference": 0.352, "mean_absolute_difference_as_percent_of_the_mean_size": 24.4, "mean_absolute_difference_in_changes_between_members_as_percent_of_their_mean_size": 28.6}, "RPBE against r²SCAN+rVV10": {"on_each_member's_sign": {"agree": 7, "disagree": 0}, "on_each_pair's_order": {"agree": 14, "disagree": 3, "too_close_to_tell": 4}, "mean_difference": 0.849, "mean_absolute_difference_as_percent_of_the_mean_size": 58.4, "mean_absolute_difference_in_changes_between_members_as_percent_of_their_mean_size": 75.9}}}]}